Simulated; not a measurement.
{"formula": "Pd13B2", "space_group": "P-1", "property": "orbital make-up of the electronic states", "method": {"name": "r²SCAN, with Löwdin's projections of the states", "program": "our DFT code", "known_error": "In our tests on 61 crystals, our DFT code and VASP agreed within 0.05 eV on a centre and 1 point on a share nine times in ten, but another choice of orbitals often changes a share by 10 to 60% of itself, and typically moves a centre by 0.1 eV, or by 0.3 for an early metal's d and 0.7 for a metal's p."}, "notes": ["Our DFT code projects the states on free atoms' orbitals, made orthogonal by Löwdin's method, and our own script averages over energy, so counts and shares are approximate.", "A shell's centre is the mean energy of the middle 80% of its filled states, over all its element's atoms, and its marks are the means around their 10% and 90% points. Its count includes its share of the bonds, so a formally empty shell has one too.", "Energies are from the Fermi level, and states are counted down to −12 eV, or −17 for B 2p. A shell may have gaps between its marks, so its centre is a mean and needn't be a level. Weight in a distant band can pull a mark far out, and the centre too.", "Densities of states are of both spins, and are converged to about 5%, except beside narrow peaks and in dips. Those at the Fermi level are averaged over about 0.1 eV, so beside a steep edge they take in its tail.", "The rest of the states lies in shells that aren't named, such as most elements' outer s, or in no orbital, as between the atoms. Most metals' empty p shells aren't projected on, so their neighbours' counts and shares take in part of that weight."], "structure": {"cell": {"a": 4.899, "b": 6.305, "c": 7.59, "alpha": 65.55, "beta": 88.75, "gamma": 82.6}, "sites": [["Pd", "1a", 0, 0, 0], ["Pd", "2i", 0.0696, 0.5317, 0.3069], ["Pd", "2i", 0.1643, 0.0718, 0.6142], ["Pd", "2i", 0.2317, 0.6108, 0.9256], ["Pd", "2i", 0.3087, 0.1641, 0.2257], ["Pd", "2i", 0.3927, 0.6852, 0.5504], ["Pd", "2i", 0.4582, 0.2343, 0.8492], ["B", "2i", 0.2005, 0.8368, 0.286]], "relaxed_in": "r²SCAN", "starting_structure": "a calculated one from the Alexandria database"}, "values": {"filled_shells": {"Pd 4d": {"electrons_per_atom": 9.3, "centre_eV": -2.5, "lower_mark_eV": -4.7, "upper_mark_eV": -0.5}, "B 2p": {"electrons_per_atom": 2.2, "centre_eV": -4.96, "lower_mark_eV": -5.9, "upper_mark_eV": -2.2}}, "states_at_the_fermi_level_per_eV_per_atom": 0.72, "mean_states_per_eV_per_atom_in_ranges_from_the_fermi_level": {"−1.5 to 0 eV": 1.62, "−0.3 to 0 eV": 1.43, "0 to 0.3 eV": 0.4, "0 to 1.5 eV": 0.31}, "shares_at_the_fermi_level_percent": {"Pd 4d": 90, "B 2p": 1, "the rest": 9}, "states_at_the_fermi_level_per_eV_per_atom_of_its_element": {"Pd 4d": 0.75, "B 2p": 0.074}}, "ground_state": {"method": "r²SCAN", "program": "our DFT code", "energy_above_hull_meV_per_atom": 18, "magnetic_order": "none"}, "notes_on_the_results": {"notes": ["Within 1.5 eV of the Fermi level the density of states, per eV and atom and averaged over about 0.1 eV, is highest (2.09) at −0.40 eV. Within 1.5 eV of the Fermi level it is lowest (0.27) at +1.00 eV."]}, "run_times": {"this_property": ["Our DFT code, r²SCAN single point with density of states (15 atoms, 240 k-points, 1,680-point k-mesh for the density of states): 99 s on 16 vCPUs (AMD EPYC)."]}}